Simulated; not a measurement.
{"material": "amorphous Pr₂Zr₂O₇ on GaN", "family": "amorphous insulators on GaN and silicon carbide", "design": {"channel": "GaN", "host": "Zr", "guest": "Pr", "share": 0.5, "nitrogen": 0}, "what": "one periodic stack of amorphous Pr₂Zr₂O₇ and GaN(0001), with two interfaces", "formula": "Ga120Pr18Zr18H18N120O72", "method": "Quenched from the melt with the learned potential PET-MAD, and partly relaxed in r²SCAN (our DFT code) with the channel's inner planes held. The barriers use this stack's line-up, HSE06 edges for the channel, and dielectric-dependent PBE0 edges for the vibrating glass. The channel is two mirrored halves, whose backs are capped with hydrogen and face each other across a gap.", "check_against_measurements": {"summary": "Barriers for holes were compared with 18 photoemission values from three groups, mostly of simple oxides on GaN. A change of insulator within one group's values was 0.63 eV off, against 1.03 eV for predicting no change, but among the metal oxides alone it was hardly better than predicting no change. Barriers for electrons failed the same check (1.6 eV off, no better than no change), and oxynitrides, the interface's own dipole and the other properties are unchecked.", "properties": {"barrier for holes": {"bar": "missed, with an error in a change of 0.63 eV, where 0.5 was allowed and predicting no change gives 1.03", "least_change_taken_as_resolved": "0.65 eV"}}, "failed": {"barrier for electrons": "an error in a change of 1.63 eV, against a bar of 0.50 and 1.60 for predicting no change"}}, "known_limit": "Against 12 measured cases on GaN and SiC, ten of this method's conduction edges were within about 0.8 eV, as often high as low. MgO's was about 3 eV too low, and that of an oxide of Al and Ti 1.5 eV too high. So a change in the barrier for electrons between insulators was no better than predicting none. Where our DFT code holds a lanthanide's 4f shell in the core, it uses pslibrary's PAW files with an added f projector. That projector was set by agreement with VASP, so a repeat in VASP isn't wholly independent.", "caveats": ["The learned potential treated Pr as La. DFT has Pr with its 4f shell in the core, so the edges leave out any 4f levels.", "By our own rule, a cell is partly crystallised if its cations' strongest Bragg peak is over half a perfect crystal's. Glassy ones have 0.15 to 0.4 of it, and some lie between.", "The hybrid's gaps of these glasses can miss those of real films by about 2 eV either way. Silica's is 9.9 eV against a measured 8.9 (Afanas'ev and Stesmans, 2000), and MgO's barriers on GaN are 2.3 eV for holes and 0.1 for electrons, against a measured 1.2 and 2.8 (Supardan and colleagues, 2019)."], "against_photoemission": "This very pair wasn't compared. In the check's ZrO₂ on GaN, the insulator's conduction edge over the channel's valence edge is 0.32 eV below one group's measured value, and the barrier for holes is 0.75 eV above one group's measured value. This design may miss by another amount.", "quench_ps": 13.8, "partly_crystallised": false, "strongest_bragg_peak_of_the_cations": 0.307, "barriers_ev": {"electrons": 1.706, "holes": 0.695}, "r2scan_gap_at_one_k_point_ev": 2.212, "largest_force_left_ev_angstrom": 0.29, "structure_from_learned_potential": {"lattice_angstrom": [[9.567, 5.524, 0.0], [-9.567, 5.524, 0.0], [0.0, 0.0, 46.446]], "sites_fractional": [["Ga", 0.0051, 0.5026, 0.6045], ["Ga", 0.1662, 0.8342, 0.6044], ["Ga", 0.9971, 0.0024, 0.6049], ["Ga", 0.167, 0.3301, 0.6065], ["Ga", 0.3328, 0.6714, 0.6041], ["Ga", 0.3299, 0.1633, 0.6038], ["Ga", 0.5, 0.5, 0.5965], ["Ga", 0.6613, 0.8302, 0.6054], ["Ga", 0.4971, 0.0001, 0.6052], ["Ga", 0.6712, 0.3357, 0.6039], ["Ga", 0.8382, 0.6647, 0.605], ["Ga", 0.8307, 0.1665, 0.5956], ["N", 0.1667, 0.6688, 0.5898], ["N", 0.3333, 0.9996, 0.5898], ["N", 0.1647, 0.1674, 0.5904], ["N", 0.3312, 0.4999, 0.5909], ["N", 0.4999, 0.835, 0.5904], ["N", 0.5001, 0.332, 0.5904], ["N", 0.6693, 0.6672, 0.5905], ["N", 0.8286, 0.9967, 0.5905], ["N", 0.6633, 0.1653, 0.5894], ["N", 0.8379, 0.4996, 0.5899], ["N", 0.9981, 0.8359, 0.5906], ["N", 0.0023, 0.3325, 0.5906], ["Ga", 0.1666, 0.6677, 0.5481], ["Ga", 0.3331, 0.9992, 0.5482], ["Ga", 0.1663, 0.1667, 0.5485], ["Ga", 0.3312, 0.5001, 0.5477], ["Ga", 0.5, 0.834, 0.5485], ["Ga", 0.4998, 0.3312, 0.5475], ["Ga", 0.6693, 0.6686, 0.5477], ["Ga", 0.8331, 0.9975, 0.5475], ["Ga", 0.6639, 0.1659, 0.5471], ["Ga", 0.8344, 0.5004, 0.5482], ["Ga", 0.0003, 0.8337, 0.5486], ["Ga", 0.0025, 0.3355, 0.5476], ["N", 0.0, 0.5, 0.5344], ["N", 0.1667, 0.8333, 0.5344], ["N", 0.0, 0.0, 0.5344], ["N", 0.1667, 0.3333, 0.5344], ["N", 0.3333, 0.6667, 0.5344], ["N", 0.3333, 0.1667, 0.5344], ["N", 0.5, 0.5, 0.5344], ["N", 0.6667, 0.8333, 0.5344], ["N", 0.5, 0.0, 0.5344], ["N", 0.6667, 0.3333, 0.5344], ["N", 0.8333, 0.6667, 0.5344], ["N", 0.8333, 0.1667, 0.5344], ["Ga", 0.0, 0.5, 0.4923], ["Ga", 0.1667, 0.8333, 0.4923], ["Ga", 0.0, 0.0, 0.4923], ["Ga", 0.1667, 0.3333, 0.4923], ["Ga", 0.3333, 0.6667, 0.4923], ["Ga", 0.3333, 0.1667, 0.4923], ["Ga", 0.5, 0.5, 0.4923], ["Ga", 0.6667, 0.8333, 0.4923], ["Ga", 0.5, 0.0, 0.4923], ["Ga", 0.6667, 0.3333, 0.4923], ["Ga", 0.8333, 0.6667, 0.4923], ["Ga", 0.8333, 0.1667, 0.4923], ["N", 0.1667, 0.6667, 0.4785], ["N", 0.3333, 1.0, 0.4785], ["N", 0.1667, 0.1667, 0.4785], ["N", 0.3333, 0.5, 0.4785], ["N", 0.5, 0.8333, 0.4785], ["N", 0.5, 0.3333, 0.4785], ["N", 0.6667, 0.6667, 0.4785], ["N", 0.8333, 1.0, 0.4785], ["N", 0.6667, 0.1667, 0.4785], ["N", 0.8333, 0.5, 0.4785], ["N", 0.0, 0.8333, 0.4785], ["N", 1.0, 0.3333, 0.4785], ["Ga", 0.1667, 0.6667, 0.4363], ["Ga", 0.3333, 1.0, 0.4363], ["Ga", 0.1667, 0.1667, 0.4363], ["Ga", 0.3333, 0.5, 0.4363], ["Ga", 0.5, 0.8333, 0.4363], ["Ga", 0.5, 0.3333, 0.4363], ["Ga", 0.6667, 0.6667, 0.4363], ["Ga", 0.8333, 1.0, 0.4363], ["Ga", 0.6667, 0.1667, 0.4363], ["Ga", 0.8333, 0.5, 0.4363], ["Ga", 0.0, 0.8333, 0.4363], ["Ga", 1.0, 0.3333, 0.4363], ["N", 0.0, 0.5, 0.4226], ["N", 0.1667, 0.8333, 0.4226], ["N", 0.0, 0.0, 0.4226], ["N", 0.1667, 0.3333, 0.4226], ["N", 0.3333, 0.6667, 0.4226], ["N", 0.3333, 0.1667, 0.4226], ["N", 0.5, 0.5, 0.4226], ["N", 0.6667, 0.8333, 0.4226], ["N", 0.5, 0.0, 0.4226], ["N", 0.6667, 0.3333, 0.4226], ["N", 0.8333, 0.6667, 0.4226], ["N", 0.8333, 0.1667, 0.4226], ["Ga", 0.0, 0.5, 0.3804], ["Ga", 0.1667, 0.8333, 0.3804], ["Ga", 0.0, 0.0, 0.3804], ["Ga", 0.1667, 0.3333, 0.3804], ["Ga", 0.3333, 0.6667, 0.3804], ["Ga", 0.3333, 0.1667, 0.3804], ["Ga", 0.5, 0.5, 0.3804], ["Ga", 0.6667, 0.8333, 0.3804], ["Ga", 0.5, 0.0, 0.3804], ["Ga", 0.6667, 0.3333, 0.3804], ["Ga", 0.8333, 0.6667, 0.3804], ["Ga", 0.8333, 0.1667, 0.3804], ["N", 0.1667, 0.6667, 0.3666], ["N", 0.3333, 1.0, 0.3666], ["N", 0.1667, 0.1667, 0.3666], ["N", 0.3333, 0.5, 0.3666], ["N", 0.5, 0.8333, 0.3666], ["N", 0.5, 0.3333, 0.3666], ["N", 0.6667, 0.6667, 0.3666], ["N", 0.8333, 1.0, 0.3666], ["N", 0.6667, 0.1667, 0.3666], ["N", 0.8333, 0.5, 0.3666], ["N", 0.0, 0.8333, 0.3666], ["N", 1.0, 0.3333, 0.3666], ["H", 0.3333, 1.0, 0.3447], ["H", 0.1667, 0.1667, 0.3447], ["H", 0.3333, 0.5, 0.3447], ["H", 0.5, 0.8333, 0.3447], ["H", 0.6667, 0.6667, 0.3447], ["H", 0.6667, 0.1667, 0.3447], ["H", 0.8333, 0.5, 0.3447], ["H", 0.0, 0.8333, 0.3447], ["H", 1.0, 0.3333, 0.3447], ["Ga", 0.0052, 0.4972, 0.0008], ["Ga", 0.1649, 0.8294, 0.9999], ["Ga", 0.0006, 0.9941, 0.0031], ["Ga", 0.1724, 0.335, 0.0016], ["Ga", 0.3335, 0.6652, 0.0], ["Ga", 0.3337, 0.1619, 0.0015], ["Ga", 0.5029, 0.5037, 0.9991], ["Ga", 0.6717, 0.8342, 0.001], ["Ga", 0.4972, 0.9964, 0.9997], ["Ga", 0.6654, 0.3295, 0.9968], ["Ga", 0.8336, 0.6633, 0.0019], ["Ga", 0.84, 0.1653, 0.9988], ["N", 0.1685, 0.6653, 0.014], ["N", 0.3328, 0.9956, 0.0147], ["N", 0.1678, 0.1653, 0.0143], ["N", 0.3367, 0.5012, 0.0143], ["N", 0.5017, 0.8319, 0.0131], ["N", 0.502, 0.3342, 0.0125], ["N", 0.6678, 0.666, 0.0145], ["N", 0.8353, 0.9998, 0.0147], ["N", 0.6691, 0.1643, 0.0116], ["N", 0.834, 0.4938, 0.0128], ["N", 0.0006, 0.8285, 0.0152], ["N", 0.0027, 0.3304, 0.0142], ["Ga", 0.1672, 0.6668, 0.056], ["Ga", 0.3333, 0.9991, 0.0562], ["Ga", 0.1672, 0.1668, 0.0564], ["Ga", 0.3343, 0.5006, 0.0561], ["Ga", 0.5001, 0.8333, 0.0556], ["Ga", 0.5011, 0.3342, 0.0552], ["Ga", 0.6664, 0.6664, 0.0562], ["Ga", 0.8332, 0.0003, 0.0564], ["Ga", 0.6672, 0.1668, 0.0548], ["Ga", 0.833, 0.4983, 0.0554], ["Ga", 0.0005, 0.8324, 0.0567], ["Ga", 1.0, 0.3326, 0.0561], ["N", 0.0, 0.5, 0.0697], ["N", 0.1667, 0.8333, 0.0697], ["N", 0.0, 0.0, 0.0697], ["N", 0.1667, 0.3333, 0.0697], ["N", 0.3333, 0.6667, 0.0697], ["N", 0.3333, 0.1667, 0.0697], ["N", 0.5, 0.5, 0.0697], ["N", 0.6667, 0.8333, 0.0697], ["N", 0.5, 0.0, 0.0697], ["N", 0.6667, 0.3333, 0.0697], ["N", 0.8333, 0.6667, 0.0697], ["N", 0.8333, 0.1667, 0.0697], ["Ga", 0.0, 0.5, 0.1118], ["Ga", 0.1667, 0.8333, 0.1118], ["Ga", 0.0, 0.0, 0.1118], ["Ga", 0.1667, 0.3333, 0.1118], ["Ga", 0.3333, 0.6667, 0.1118], ["Ga", 0.3333, 0.1667, 0.1118], ["Ga", 0.5, 0.5, 0.1118], ["Ga", 0.6667, 0.8333, 0.1118], ["Ga", 0.5, 0.0, 0.1118], ["Ga", 0.6667, 0.3333, 0.1118], ["Ga", 0.8333, 0.6667, 0.1118], ["Ga", 0.8333, 0.1667, 0.1118], ["N", 0.1667, 0.6667, 0.1256], ["N", 0.3333, 1.0, 0.1256], ["N", 0.1667, 0.1667, 0.1256], ["N", 0.3333, 0.5, 0.1256], ["N", 0.5, 0.8333, 0.1256], ["N", 0.5, 0.3333, 0.1256], ["N", 0.6667, 0.6667, 0.1256], ["N", 0.8333, 1.0, 0.1256], ["N", 0.6667, 0.1667, 0.1256], ["N", 0.8333, 0.5, 0.1256], ["N", 0.0, 0.8333, 0.1256], ["N", 1.0, 0.3333, 0.1256], ["Ga", 0.1667, 0.6667, 0.1678], ["Ga", 0.3333, 1.0, 0.1678], ["Ga", 0.1667, 0.1667, 0.1678], ["Ga", 0.3333, 0.5, 0.1678], ["Ga", 0.5, 0.8333, 0.1678], ["Ga", 0.5, 0.3333, 0.1678], ["Ga", 0.6667, 0.6667, 0.1678], ["Ga", 0.8333, 1.0, 0.1678], ["Ga", 0.6667, 0.1667, 0.1678], ["Ga", 0.8333, 0.5, 0.1678], ["Ga", 0.0, 0.8333, 0.1678], ["Ga", 1.0, 0.3333, 0.1678], ["N", 0.0, 0.5, 0.1815], ["N", 0.1667, 0.8333, 0.1815], ["N", 0.0, 0.0, 0.1815], ["N", 0.1667, 0.3333, 0.1815], ["N", 0.3333, 0.6667, 0.1815], ["N", 0.3333, 0.1667, 0.1815], ["N", 0.5, 0.5, 0.1815], ["N", 0.6667, 0.8333, 0.1815], ["N", 0.5, 0.0, 0.1815], ["N", 0.6667, 0.3333, 0.1815], ["N", 0.8333, 0.6667, 0.1815], ["N", 0.8333, 0.1667, 0.1815], ["Ga", 0.0, 0.5, 0.2237], ["Ga", 0.1667, 0.8333, 0.2237], ["Ga", 0.0, 0.0, 0.2237], ["Ga", 0.1667, 0.3333, 0.2237], ["Ga", 0.3333, 0.6667, 0.2237], ["Ga", 0.3333, 0.1667, 0.2237], ["Ga", 0.5, 0.5, 0.2237], ["Ga", 0.6667, 0.8333, 0.2237], ["Ga", 0.5, 0.0, 0.2237], ["Ga", 0.6667, 0.3333, 0.2237], ["Ga", 0.8333, 0.6667, 0.2237], ["Ga", 0.8333, 0.1667, 0.2237], ["N", 0.1667, 0.6667, 0.2375], ["N", 0.3333, 1.0, 0.2375], ["N", 0.1667, 0.1667, 0.2375], ["N", 0.3333, 0.5, 0.2375], ["N", 0.5, 0.8333, 0.2375], ["N", 0.5, 0.3333, 0.2375], ["N", 0.6667, 0.6667, 0.2375], ["N", 0.8333, 1.0, 0.2375], ["N", 0.6667, 0.1667, 0.2375], ["N", 0.8333, 0.5, 0.2375], ["N", 0.0, 0.8333, 0.2375], ["N", 1.0, 0.3333, 0.2375], ["H", 0.3333, 1.0, 0.2594], ["H", 0.1667, 0.1667, 0.2594], ["H", 0.3333, 0.5, 0.2594], ["H", 0.5, 0.8333, 0.2594], ["H", 0.6667, 0.6667, 0.2594], ["H", 0.6667, 0.1667, 0.2594], ["H", 0.8333, 0.5, 0.2594], ["H", 0.0, 0.8333, 0.2594], ["H", 1.0, 0.3333, 0.2594], ["O", 0.8897, 0.8527, 0.7562], ["Pr", 0.4145, 0.747, 0.8696], ["Pr", 0.7568, 0.6934, 0.8639], ["O", 0.8686, 0.1621, 0.9589], ["O", 0.7402, 0.1965, 0.6928], ["O", 0.1927, 0.9598, 0.7479], ["O", 0.5406, 0.4249, 0.8846], ["O", 0.9866, 0.1263, 0.7995], ["Zr", 0.6696, 0.1671, 0.7357], ["Zr", 0.8476, 0.8174, 0.9361], ["O", 0.9496, 0.1413, 0.8572], ["O", 0.0278, 0.4927, 0.9609], ["O", 0.7807, 0.0751, 0.7505], ["O", 0.8216, 0.3153, 0.8288], ["Zr", 0.0162, 0.8029, 0.733], ["Zr", 0.0431, 0.1573, 0.9398], ["O", 0.0318, 0.3965, 0.7763], ["Pr", 0.7394, 0.715, 0.6763], ["O", 0.6521, 0.459, 0.775], ["O", 0.3974, 0.3945, 0.7275], ["O", 0.1598, 0.8469, 0.6435], ["Pr", 0.0519, 0.958, 0.7994], ["O", 0.8046, 0.3045, 0.8991], ["O", 0.3697, 0.6078, 0.6958], ["Pr", 0.7683, 0.1124, 0.8093], ["O", 0.8781, 0.5638, 0.8592], ["O", 0.685, 0.8371, 0.9606], ["O", 0.5027, 0.2321, 0.7354], ["O", 0.9939, 0.0234, 0.6447], ["O", 0.1643, 0.8302, 0.9605], ["Pr", 0.6507, 0.2911, 0.8659], ["O", 0.8323, 0.6643, 0.9624], ["Zr", 0.1373, 0.9845, 0.6645], ["O", 0.3524, 0.5691, 0.906], ["O", 0.8376, 0.6446, 0.6437], ["O", 0.4767, 0.9875, 0.9595], ["O", 0.2448, 0.8739, 0.8994], ["Pr", 0.4469, 0.3278, 0.9305], ["O", 0.5008, 0.0077, 0.6446], ["O", 0.2908, 0.998, 0.8059], ["O", 0.1833, 0.3406, 0.961], ["O", 0.9147, 0.9984, 0.9098], ["Pr", 0.5047, 0.1873, 0.6738], ["Pr", 0.8647, 0.5062, 0.9334], ["O", 0.6725, 0.7053, 0.9112], ["Pr", 0.8613, 0.4617, 0.676], ["O", 0.6491, 0.8135, 0.6444], ["Pr", 0.3329, 0.0102, 0.8555], ["Zr", 0.032, 0.5124, 0.7412], ["O", 0.0912, 0.1702, 0.7169], ["O", 0.5364, 0.3715, 0.8293], ["O", 0.9255, 0.729, 0.9073], ["Zr", 0.2593, 0.1804, 0.7312], ["Zr", 0.0687, 0.7188, 0.8786], ["O", 0.7328, 0.9118, 0.7011], ["Pr", 0.4617, 0.2257, 0.7896], ["Pr", 0.4985, 0.8495, 0.6765], ["O", 0.2787, 0.0795, 0.6962], ["Zr", 0.7245, 0.8716, 0.7429], ["O", 0.528, 0.7912, 0.7589], ["Pr", 0.0066, 0.3672, 0.8656], ["Pr", 0.9238, 0.1449, 0.6879], ["O", 0.663, 0.3291, 0.9566], ["Zr", 0.5157, 0.6996, 0.9357], ["Zr", 0.3116, 0.9799, 0.9376], ["O", 0.2481, 0.6497, 0.7432], ["O", 0.1933, 0.139, 0.9146], ["O", 0.0575, 0.9081, 0.8597], ["O", 0.4937, 0.9856, 0.7194], ["O", 0.2682, 0.1966, 0.8566], ["O", 0.3289, 0.6738, 0.6434], ["O", 0.5819, 0.1047, 0.7779], ["O", 0.2202, 0.4036, 0.8345], ["O", 0.3331, 0.6514, 0.9597], ["Zr", 0.1775, 0.4957, 0.9334], ["O", 0.3171, 0.1512, 0.6428], ["O", 0.3309, 0.483, 0.7756], ["Zr", 0.0739, 0.0842, 0.8769], ["O", 0.0354, 0.4971, 0.6433], ["O", 0.0503, 0.418, 0.7008], ["O", 0.0806, 0.3117, 0.9087], ["O", 0.0143, 0.6667, 0.7665], ["Zr", 0.1569, 0.3308, 0.7934], ["Zr", 0.6054, 0.45, 0.7331], ["O", 0.0033, 0.6404, 0.7105], ["O", 0.215, 0.7449, 0.8491], ["O", 0.5194, 0.6295, 0.8503], ["O", 0.992, 0.9808, 0.9633], ["O", 0.1753, 0.3421, 0.6463], ["O", 0.3292, 0.1435, 0.9621], ["O", 0.854, 0.7431, 0.8172], ["O", 0.083, 0.5662, 0.9024], ["O", 0.6635, 0.4697, 0.692], ["O", 0.4814, 0.1401, 0.9073], ["Pr", 0.8487, 0.5437, 0.8028], ["O", 0.5039, 0.5252, 0.9593], ["Zr", 0.4111, 0.4144, 0.8521], ["Zr", 0.4035, 0.5915, 0.74], ["Zr", 0.2002, 0.5047, 0.6682], ["O", 0.6237, 0.6519, 0.7292], ["O", 0.9773, 0.8676, 0.6946], ["O", 0.8067, 0.3846, 0.7375], ["O", 0.5338, 0.8605, 0.9094], ["Pr", 0.3624, 0.8809, 0.7621], ["Pr", 0.6693, 0.0947, 0.9278], ["O", 0.2394, 0.2025, 0.7759], ["O", 0.5594, 0.0522, 0.8473], ["O", 0.6796, 0.3233, 0.6422]]}, "structure_after_r2scan": {"lattice_angstrom": [[9.567, 5.524, 0.0], [-9.567, 5.524, 0.0], [0.0, 0.0, 46.446]], "sites_fractional": [["Ga", 0.0033, 0.5017, 0.6052], ["Ga", 0.1651, 0.8342, 0.6052], ["Ga", 0.9958, 0.0027, 0.6058], ["Ga", 0.168, 0.3305, 0.6069], ["Ga", 0.3314, 0.6706, 0.6047], ["Ga", 0.3288, 0.162, 0.6042], ["Ga", 0.4994, 0.4993, 0.5971], ["Ga", 0.6595, 0.8266, 0.6059], ["Ga", 0.4963, 0.9986, 0.6055], ["Ga", 0.6693, 0.3352, 0.6047], ["Ga", 0.8372, 0.663, 0.6058], ["Ga", 0.8305, 0.1661, 0.597], ["N", 0.1652, 0.6683, 0.5902], ["N", 0.3325, 0.9985, 0.5899], ["N", 0.1636, 0.1667, 0.5906], ["N", 0.3311, 0.5002, 0.5908], ["N", 0.4992, 0.8335, 0.5905], ["N", 0.4984, 0.3309, 0.5903], ["N", 0.669, 0.6655, 0.5904], ["N", 0.827, 0.9957, 0.591], ["N", 0.6632, 0.1649, 0.5898], ["N", 0.8366, 0.4981, 0.59], ["N", 0.9971, 0.8361, 0.5911], ["N", 0.0021, 0.3319, 0.5909], ["Ga", 0.1664, 0.6677, 0.5486], ["Ga", 0.3329, 0.999, 0.5485], ["Ga", 0.1661, 0.1667, 0.5488], ["Ga", 0.3312, 0.5002, 0.5481], ["Ga", 0.4999, 0.8338, 0.5488], ["Ga", 0.4996, 0.3312, 0.5478], ["Ga", 0.6693, 0.6683, 0.548], ["Ga", 0.8329, 0.9976, 0.5481], ["Ga", 0.664, 0.1659, 0.5477], ["Ga", 0.8343, 0.5003, 0.5486], ["Ga", 0.0001, 0.8338, 0.5492], ["Ga", 0.0022, 0.3353, 0.5481], ["N", 0.0, 0.5, 0.5344], ["N", 0.1667, 0.8333, 0.5344], ["N", 0.0, 0.0, 0.5344], ["N", 0.1667, 0.3333, 0.5344], ["N", 0.3333, 0.6667, 0.5344], ["N", 0.3333, 0.1667, 0.5344], ["N", 0.5, 0.5, 0.5344], ["N", 0.6667, 0.8333, 0.5344], ["N", 0.5, 0.0, 0.5344], ["N", 0.6667, 0.3333, 0.5344], ["N", 0.8333, 0.6667, 0.5344], ["N", 0.8333, 0.1667, 0.5344], ["Ga", 0.0, 0.5, 0.4923], ["Ga", 0.1667, 0.8333, 0.4923], ["Ga", 0.0, 0.0, 0.4923], ["Ga", 0.1667, 0.3333, 0.4923], ["Ga", 0.3333, 0.6667, 0.4923], ["Ga", 0.3333, 0.1667, 0.4923], ["Ga", 0.5, 0.5, 0.4923], ["Ga", 0.6667, 0.8333, 0.4923], ["Ga", 0.5, 0.0, 0.4923], ["Ga", 0.6667, 0.3333, 0.4923], ["Ga", 0.8333, 0.6667, 0.4923], ["Ga", 0.8333, 0.1667, 0.4923], ["N", 0.1667, 0.6667, 0.4785], ["N", 0.3333, 1.0, 0.4785], ["N", 0.1667, 0.1667, 0.4785], ["N", 0.3333, 0.5, 0.4785], ["N", 0.5, 0.8333, 0.4785], ["N", 0.5, 0.3333, 0.4785], ["N", 0.6667, 0.6667, 0.4785], ["N", 0.8333, 1.0, 0.4785], ["N", 0.6667, 0.1667, 0.4785], ["N", 0.8333, 0.5, 0.4785], ["N", 0.0, 0.8333, 0.4785], ["N", 1.0, 0.3333, 0.4785], ["Ga", 0.1667, 0.6667, 0.4363], ["Ga", 0.3333, 1.0, 0.4363], ["Ga", 0.1667, 0.1667, 0.4363], ["Ga", 0.3333, 0.5, 0.4363], ["Ga", 0.5, 0.8333, 0.4363], ["Ga", 0.5, 0.3333, 0.4363], ["Ga", 0.6667, 0.6667, 0.4363], ["Ga", 0.8333, 1.0, 0.4363], ["Ga", 0.6667, 0.1667, 0.4363], ["Ga", 0.8333, 0.5, 0.4363], ["Ga", 0.0, 0.8333, 0.4363], ["Ga", 1.0, 0.3333, 0.4363], ["N", 0.0, 0.5, 0.4226], ["N", 0.1667, 0.8333, 0.4226], ["N", 0.0, 0.0, 0.4226], ["N", 0.1667, 0.3333, 0.4226], ["N", 0.3333, 0.6667, 0.4226], ["N", 0.3333, 0.1667, 0.4226], ["N", 0.5, 0.5, 0.4226], ["N", 0.6667, 0.8333, 0.4226], ["N", 0.5, 0.0, 0.4226], ["N", 0.6667, 0.3333, 0.4226], ["N", 0.8333, 0.6667, 0.4226], ["N", 0.8333, 0.1667, 0.4226], ["Ga", 0.0, 0.5, 0.3804], ["Ga", 0.1667, 0.8333, 0.3804], ["Ga", 0.0, 0.0, 0.3804], ["Ga", 0.1667, 0.3333, 0.3804], ["Ga", 0.3333, 0.6667, 0.3804], ["Ga", 0.3333, 0.1667, 0.3804], ["Ga", 0.5, 0.5, 0.3804], ["Ga", 0.6667, 0.8333, 0.3804], ["Ga", 0.5, 0.0, 0.3804], ["Ga", 0.6667, 0.3333, 0.3804], ["Ga", 0.8333, 0.6667, 0.3804], ["Ga", 0.8333, 0.1667, 0.3804], ["N", 0.1667, 0.6667, 0.3666], ["N", 0.3333, 1.0, 0.3666], ["N", 0.1667, 0.1667, 0.3666], ["N", 0.3333, 0.5, 0.3666], ["N", 0.5, 0.8333, 0.3666], ["N", 0.5, 0.3333, 0.3666], ["N", 0.6667, 0.6667, 0.3666], ["N", 0.8333, 1.0, 0.3666], ["N", 0.6667, 0.1667, 0.3666], ["N", 0.8333, 0.5, 0.3666], ["N", 0.0, 0.8333, 0.3666], ["N", 1.0, 0.3333, 0.3666], ["H", 0.3333, 1.0, 0.3447], ["H", 0.1667, 0.1667, 0.3447], ["H", 0.3333, 0.5, 0.3447], ["H", 0.5, 0.8333, 0.3447], ["H", 0.6667, 0.6667, 0.3447], ["H", 0.6667, 0.1667, 0.3447], ["H", 0.8333, 0.5, 0.3447], ["H", 0.0, 0.8333, 0.3447], ["H", 1.0, 0.3333, 0.3447], ["Ga", 0.0032, 0.5005, 0.0011], ["Ga", 0.1662, 0.8328, 0.9999], ["Ga", 0.0008, 0.9981, 0.0017], ["Ga", 0.1714, 0.3366, 0.0008], ["Ga", 0.3326, 0.6675, 0.0006], ["Ga", 0.3333, 0.165, 0.9998], ["Ga", 0.5027, 0.5063, 0.9983], ["Ga", 0.6709, 0.8365, 0.0013], ["Ga", 0.4989, 0.0001, 0.9999], ["Ga", 0.6667, 0.3319, 0.9966], ["Ga", 0.8334, 0.6672, 0.0015], ["Ga", 0.8375, 0.167, 0.9986], ["N", 0.1678, 0.6679, 0.0144], ["N", 0.3339, 0.0003, 0.0143], ["N", 0.1682, 0.1677, 0.0137], ["N", 0.3359, 0.5023, 0.0141], ["N", 0.5012, 0.8344, 0.0134], ["N", 0.5017, 0.3361, 0.0118], ["N", 0.6672, 0.6681, 0.0144], ["N", 0.8357, 0.0023, 0.0145], ["N", 0.6694, 0.1672, 0.0123], ["N", 0.8332, 0.4978, 0.013], ["N", 0.0012, 0.8328, 0.0147], ["N", 0.0021, 0.3329, 0.0138], ["Ga", 0.167, 0.6672, 0.056], ["Ga", 0.3334, 0.0001, 0.0559], ["Ga", 0.1673, 0.167, 0.0558], ["Ga", 0.3341, 0.5004, 0.0558], ["Ga", 0.5001, 0.8337, 0.0557], ["Ga", 0.5008, 0.3341, 0.0547], ["Ga", 0.6662, 0.6664, 0.056], ["Ga", 0.8335, 0.0008, 0.0561], ["Ga", 0.6673, 0.1672, 0.0549], ["Ga", 0.8327, 0.499, 0.0554], ["Ga", 0.0005, 0.8332, 0.0562], ["Ga", 1.0, 0.3328, 0.0558], ["N", 0.0, 0.5, 0.0697], ["N", 0.1667, 0.8333, 0.0697], ["N", 0.0, 0.0, 0.0697], ["N", 0.1667, 0.3333, 0.0697], ["N", 0.3333, 0.6667, 0.0697], ["N", 0.3333, 0.1667, 0.0697], ["N", 0.5, 0.5, 0.0697], ["N", 0.6667, 0.8333, 0.0697], ["N", 0.5, 0.0, 0.0697], ["N", 0.6667, 0.3333, 0.0697], ["N", 0.8333, 0.6667, 0.0697], ["N", 0.8333, 0.1667, 0.0697], ["Ga", 0.0, 0.5, 0.1118], ["Ga", 0.1667, 0.8333, 0.1118], ["Ga", 0.0, 0.0, 0.1118], ["Ga", 0.1667, 0.3333, 0.1118], ["Ga", 0.3333, 0.6667, 0.1118], ["Ga", 0.3333, 0.1667, 0.1118], ["Ga", 0.5, 0.5, 0.1118], ["Ga", 0.6667, 0.8333, 0.1118], ["Ga", 0.5, 0.0, 0.1118], ["Ga", 0.6667, 0.3333, 0.1118], ["Ga", 0.8333, 0.6667, 0.1118], ["Ga", 0.8333, 0.1667, 0.1118], ["N", 0.1667, 0.6667, 0.1256], ["N", 0.3333, 1.0, 0.1256], ["N", 0.1667, 0.1667, 0.1256], ["N", 0.3333, 0.5, 0.1256], ["N", 0.5, 0.8333, 0.1256], ["N", 0.5, 0.3333, 0.1256], ["N", 0.6667, 0.6667, 0.1256], ["N", 0.8333, 1.0, 0.1256], ["N", 0.6667, 0.1667, 0.1256], ["N", 0.8333, 0.5, 0.1256], ["N", 0.0, 0.8333, 0.1256], ["N", 1.0, 0.3333, 0.1256], ["Ga", 0.1667, 0.6667, 0.1678], ["Ga", 0.3333, 1.0, 0.1678], ["Ga", 0.1667, 0.1667, 0.1678], ["Ga", 0.3333, 0.5, 0.1678], ["Ga", 0.5, 0.8333, 0.1678], ["Ga", 0.5, 0.3333, 0.1678], ["Ga", 0.6667, 0.6667, 0.1678], ["Ga", 0.8333, 1.0, 0.1678], ["Ga", 0.6667, 0.1667, 0.1678], ["Ga", 0.8333, 0.5, 0.1678], ["Ga", 0.0, 0.8333, 0.1678], ["Ga", 1.0, 0.3333, 0.1678], ["N", 0.0, 0.5, 0.1815], ["N", 0.1667, 0.8333, 0.1815], ["N", 0.0, 0.0, 0.1815], ["N", 0.1667, 0.3333, 0.1815], ["N", 0.3333, 0.6667, 0.1815], ["N", 0.3333, 0.1667, 0.1815], ["N", 0.5, 0.5, 0.1815], ["N", 0.6667, 0.8333, 0.1815], ["N", 0.5, 0.0, 0.1815], ["N", 0.6667, 0.3333, 0.1815], ["N", 0.8333, 0.6667, 0.1815], ["N", 0.8333, 0.1667, 0.1815], ["Ga", 0.0, 0.5, 0.2237], ["Ga", 0.1667, 0.8333, 0.2237], ["Ga", 0.0, 0.0, 0.2237], ["Ga", 0.1667, 0.3333, 0.2237], ["Ga", 0.3333, 0.6667, 0.2237], ["Ga", 0.3333, 0.1667, 0.2237], ["Ga", 0.5, 0.5, 0.2237], ["Ga", 0.6667, 0.8333, 0.2237], ["Ga", 0.5, 0.0, 0.2237], ["Ga", 0.6667, 0.3333, 0.2237], ["Ga", 0.8333, 0.6667, 0.2237], ["Ga", 0.8333, 0.1667, 0.2237], ["N", 0.1667, 0.6667, 0.2375], ["N", 0.3333, 1.0, 0.2375], ["N", 0.1667, 0.1667, 0.2375], ["N", 0.3333, 0.5, 0.2375], ["N", 0.5, 0.8333, 0.2375], ["N", 0.5, 0.3333, 0.2375], ["N", 0.6667, 0.6667, 0.2375], ["N", 0.8333, 1.0, 0.2375], ["N", 0.6667, 0.1667, 0.2375], ["N", 0.8333, 0.5, 0.2375], ["N", 0.0, 0.8333, 0.2375], ["N", 1.0, 0.3333, 0.2375], ["H", 0.3333, 1.0, 0.2594], ["H", 0.1667, 0.1667, 0.2594], ["H", 0.3333, 0.5, 0.2594], ["H", 0.5, 0.8333, 0.2594], ["H", 0.6667, 0.6667, 0.2594], ["H", 0.6667, 0.1667, 0.2594], ["H", 0.8333, 0.5, 0.2594], ["H", 0.0, 0.8333, 0.2594], ["H", 1.0, 0.3333, 0.2594], ["O", 0.8825, 0.8462, 0.756], ["Pr", 0.3677, 0.7127, 0.8731], ["Pr", 0.7458, 0.7068, 0.8634], ["O", 0.8563, 0.1635, 0.9586], ["O", 0.7343, 0.1934, 0.6907], ["O", 0.181, 0.9505, 0.748], ["O", 0.5252, 0.4359, 0.8836], ["O", 0.9967, 0.1286, 0.8003], ["Zr", 0.6596, 0.1605, 0.7335], ["Zr", 0.8434, 0.8259, 0.9356], ["O", 0.9409, 0.1614, 0.8562], ["O", 0.0211, 0.5022, 0.9613], ["O", 0.7842, 0.078, 0.7466], ["O", 0.8323, 0.3518, 0.8274], ["Zr", 0.0063, 0.7924, 0.7329], ["Zr", 0.0278, 0.166, 0.9372], ["O", 0.0226, 0.3745, 0.7771], ["Pr", 0.7361, 0.7077, 0.6774], ["O", 0.6481, 0.4496, 0.7733], ["O", 0.383, 0.3926, 0.7281], ["O", 0.1565, 0.8471, 0.644], ["Pr", 0.0548, 0.9562, 0.7972], ["O", 0.7981, 0.3231, 0.8986], ["O", 0.358, 0.6105, 0.6971], ["Pr", 0.8076, 0.1683, 0.8009], ["O", 0.8673, 0.5772, 0.86], ["O", 0.6809, 0.8403, 0.9611], ["O", 0.4918, 0.2249, 0.7357], ["O", 0.9903, 0.0273, 0.6455], ["O", 0.1737, 0.8403, 0.9608], ["Pr", 0.6467, 0.3234, 0.8654], ["O", 0.8313, 0.6736, 0.9621], ["Zr", 0.1317, 0.9837, 0.6651], ["O", 0.3461, 0.5544, 0.9092], ["O", 0.8342, 0.638, 0.644], ["O", 0.4854, 0.9991, 0.96], ["O", 0.2295, 0.8925, 0.8997], ["Pr", 0.416, 0.3386, 0.9276], ["O", 0.4977, 0.0012, 0.6446], ["O", 0.2852, 0.9823, 0.8036], ["O", 0.179, 0.342, 0.9601], ["O", 0.9178, 0.0051, 0.9074], ["Pr", 0.4951, 0.1722, 0.6742], ["Pr", 0.8593, 0.5131, 0.9327], ["O", 0.6671, 0.7235, 0.9109], ["Pr", 0.8515, 0.4479, 0.6774], ["O", 0.6411, 0.7966, 0.6444], ["Pr", 0.322, 0.0153, 0.8544], ["Zr", 0.0218, 0.5036, 0.7422], ["O", 0.0829, 0.1595, 0.7212], ["O", 0.5564, 0.4167, 0.8272], ["O", 0.9131, 0.7326, 0.9073], ["Zr", 0.2574, 0.1768, 0.7332], ["Zr", 0.0593, 0.7365, 0.8782], ["O", 0.7248, 0.9043, 0.7005], ["Pr", 0.474, 0.2216, 0.7938], ["Pr", 0.4968, 0.8418, 0.6767], ["O", 0.2698, 0.0785, 0.6966], ["Zr", 0.7182, 0.867, 0.7427], ["O", 0.5222, 0.7941, 0.7579], ["Pr", 0.9931, 0.3857, 0.8654], ["Pr", 0.9196, 0.1388, 0.6909], ["O", 0.6736, 0.3294, 0.9567], ["Zr", 0.5115, 0.7117, 0.9361], ["Zr", 0.3203, 0.9874, 0.9374], ["O", 0.2368, 0.643, 0.7463], ["O", 0.1893, 0.1874, 0.9087], ["O", 0.0518, 0.9209, 0.8587], ["O", 0.4837, 0.9841, 0.7159], ["O", 0.2695, 0.2037, 0.85], ["O", 0.3235, 0.6707, 0.6437], ["O", 0.5849, 0.0991, 0.7756], ["O", 0.2144, 0.4183, 0.8369], ["O", 0.3291, 0.6581, 0.9605], ["Zr", 0.1681, 0.5027, 0.9344], ["O", 0.3126, 0.1465, 0.6428], ["O", 0.3358, 0.4892, 0.7782], ["Zr", 0.0707, 0.1041, 0.8723], ["O", 0.0267, 0.4902, 0.6438], ["O", 0.0424, 0.4079, 0.7012], ["O", 0.0456, 0.3251, 0.9114], ["O", 0.9975, 0.654, 0.7668], ["Zr", 0.1644, 0.3317, 0.7951], ["Zr", 0.5878, 0.4439, 0.7333], ["O", 0.998, 0.6305, 0.7109], ["O", 0.205, 0.7563, 0.8494], ["O", 0.5092, 0.6439, 0.8509], ["O", 0.9902, 0.9932, 0.9619], ["O", 0.1809, 0.3461, 0.6464], ["O", 0.3244, 0.1489, 0.9599], ["O", 0.8476, 0.7607, 0.8177], ["O", 0.097, 0.5899, 0.9011], ["O", 0.6604, 0.4681, 0.6933], ["O", 0.478, 0.1522, 0.9062], ["Pr", 0.8321, 0.5564, 0.8039], ["O", 0.5013, 0.5304, 0.9589], ["Zr", 0.4116, 0.4311, 0.849], ["Zr", 0.3946, 0.5918, 0.7414], ["Zr", 0.1931, 0.5024, 0.6688], ["O", 0.6155, 0.6495, 0.7293], ["O", 0.9691, 0.86, 0.6946], ["O", 0.8056, 0.3699, 0.7374], ["O", 0.5059, 0.8601, 0.909], ["Pr", 0.3568, 0.8846, 0.7618], ["Pr", 0.6666, 0.1187, 0.9268], ["O", 0.2517, 0.2059, 0.7779], ["O", 0.5431, 0.1326, 0.8366], ["O", 0.6674, 0.3222, 0.6427]]}, "definitions": "The barrier for holes is the channel's valence edge less the insulator's, and that for electrons is the insulator's conduction edge less the channel's. By our own rule, the glass's valence edge passes over one filled level for every 20 anions, which in oxides usually puts it 0.2 to 0.7 eV under the highest, and with nitrogen can put it further. Its conduction edge passes over up to as many empty levels that are spread over fewer than ten atoms.", "run_times": ["r²SCAN and HSE06 on the channel's crystal in our DFT code (4 atoms): 11 s on 16 vCPUs (Intel Xeon).", "melt, quench and vibrations of the glass with PET-MAD, 6 runs (99 atoms): 1,091 to 2,233 s each on 4 vCPUs (AMD EPYC, Intel Xeon).", "r²SCAN relaxation of the glass in our DFT code, 6 runs (99 atoms): 152 to 2,165 s each on 16 vCPUs (AMD EPYC, Intel Xeon).", "levels of the glass in our DFT code, once with HSE06 and twice with dielectric-dependent PBE0, 6 runs (99 atoms): 219 to 411 s each on 16 vCPUs (AMD EPYC, Intel Xeon).", "melt and quench of the insulator on the channel with PET-MAD, 10 runs (276 atoms): 781 to 1,688 s each on 16 vCPUs (AMD EPYC, Intel Xeon).", "r²SCAN relaxation of the stack in our DFT code, 10 runs (366 atoms): 425 to 1,425 s each on 16 vCPUs (Intel Xeon)."]}